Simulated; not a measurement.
{"material": "amorphous SiO₂/largely crystalline HfO₂ with an oxide layer of 50% Be and 50% Ho, at 10.9×10¹⁴ cations/cm²", "family": "thinner and thicker dipole layers between amorphous silica and largely crystalline hafnia", "design": {"dopant": "Ho", "codopant": "Be", "share": 50, "cations": 12}, "added_cations_1e14_per_cm2": {"Be": 5.44, "Ho": 5.44}, "method": "Learned potentials made this structure. NEP89 quenched the two films, and PET-MAD relaxed them, and then, with every mass set to 25 u, melted the middle of the stack at 5000 K, held it at 3200 K for 4.5 ps, cooled it to 1400 K in 9 ps and then to 100 K, and relaxed it. r²SCAN in our DFT code at 500 eV (PAW, Γ point, dipole correction) then relaxed it for up to 12 steps, towards 0.12 eV/Å. Atoms tagged 0 stayed where the potentials put them, and those tagged 2 moved as one body. The undoped stacks' and crystalline oxides' values were calculated beforehand in our DFT code, with the same PAW files. A threshold shift is the vacuum step of a blank, which is the same stack with a layer of HfO₂, less this stack's. The learned potential is poor for open 4f shells, so it melted Y in place of Ho, and only the DFT relaxation tells the two apart. There Ho is trivalent, with its 4f electrons held in the core, so their levels are left out of the gap. The blank's layer has as many cations as this one. What HSE06 adds to the blank is taken from a blank with eight. No cell was tested for whether bonds still join the silica to the hafnia.", "check_against_measurements": "At this dose the method failed its check. With La, Al and Y, mean shifts from the blank were 0.37 V off, where predicting no shift gives 0.29, though the three came out in the measured order. From the stack with no layer, which wasn't the check's zero, they were 0.20 V off. The measured values were interpolated or scaled from other doses, and the other elements and quantities are unchecked at this one. No measured shift was compared for Be. No measured shift was compared for Ho.", "limits": "There is no silicon channel, gate metal or fixed charge, and the layer was put at the interface by hand. The potentials have no explicit long-range electrostatics. PET-MAD's energies favour large dipoles more than r²SCAN's do, so it probably exaggerates differences between layers. The slab's free faces can set its gap. The melt's height is fixed by an assumed volume for each oxide, which the added thickness mostly repeats.", "note": "This is one small glass. Its step scatters from glass to glass by 0.6 to 1.2 V, depending on the layer, so only the mean of many is a prediction. A state's shares are as our DFT code divides it among the atoms, and another division would give other shares.", "caution": "Some of these results are doubtful; see the notes after them.", "zero_of_the_shifts": "The blank only adds HfO₂ to HfO₂, which should shift nothing, yet its vacuum step lies 0.41 ± 0.05 V from that of the stack with no layer, for an unknown cause. So the zero of these shifts is unsure by about that much, and those from the blank were mostly more negative than the measured ones. This layer's mean shift is negative from the blank and positive from the stack with no layer, so the calculation doesn't show which way it moves a threshold.", "threshold_shift_of_all_cells_V": {"mean": -0.375, "standard_error": 0.075, "cells": 128, "mean_from_the_stack_with_no_layer": 0.035}, "r2SCAN": {"vacuum_step_hafnia_less_silica_eV": -2.626, "slab_gap_eV": 3.771, "highest_filled_state_shares": {"Si": 0.04, "O": 0.94, "Hf": 0.0, "Ho": 0.0, "Be": 0.02}, "lowest_empty_state_shares": {"Si": 0.0, "O": 0.39, "Hf": 0.61, "Ho": 0.0, "Be": 0.0}, "threshold_shift_V": 0.511, "largest_force_left_eV_per_angstrom": 0.062, "dopants": {"Be": {"effective_coordination_number": 3.28, "oxygen_bond_angstrom": 1.586, "share_of_its_oxygens_on_Si": 0.76, "share_of_its_oxygens_on_Hf": 0.18}, "Ho": {"effective_coordination_number": 5.93, "oxygen_bond_angstrom": 2.285, "share_of_its_oxygens_on_Si": 0.47, "share_of_its_oxygens_on_Hf": 0.62}}, "Si_O_Si_bridges": 36, "oxygens_on_one_Si": 24, "O_O_bonds": 0}, "structure_from_the_learned_potentials": {"cell_angstrom": [10.5, 10.5, 29.0], "elements": "Si O Si O Si O Si Si O O O Si O Si O O O Si O O O O Si O Si O O O O Si O O O O O O Si Si Si Si Si O O O O O Si O O O O O O O O O Si O O O Si Si O O O Si O Si O O Si Si O O Hf Hf O O Hf O Hf O O O O Hf Hf O Hf O Hf O O Hf O O O O O Hf O Hf O O O O Hf O O O O Hf O O Hf O O Hf Hf O O Hf O Hf Hf O Hf O O O Hf O O O Hf O O O O O O Hf Hf O O O Ho O Ho Ho Be Be O O O Be O O Be Be Ho O O Ho O O O O Ho Be O", "tags": "010100001111110111111101100110010010111010000111100000100001010011010010121221122121122112221112211121211111221211112211122212121221221222121222111111111111111111111111111", "positions_angstrom": [[3.743, 9.258, 7.116], [6.235, 4.666, 9.294], [0.996, 9.025, 6.274], [1.98, 5.56, 11.899], [5.669, 6.847, 7.282], [3.729, 0.395, 7.329], [1.188, 6.043, 5.955], [9.689, 3.949, 5.723], [9.134, 5.788, 15.831], [2.593, 0.818, 11.989], [3.834, 6.422, 18.274], [8.732, 1.506, 9.144], [1.785, 7.05, 9.798], [2.008, 5.481, 10.292], [6.398, 7.084, 8.707], [6.198, 6.685, 12.948], [3.427, 5.221, 16.165], [5.679, 7.745, 19.286], [0.618, 4.765, 9.705], [8.612, 0.394, 10.382], [2.978, 7.991, 16.198], [9.145, 2.923, 9.795], [3.985, 4.706, 6.076], [5.274, 2.829, 10.836], [7.948, 4.848, 15.064], [5.349, 4.508, 5.15], [6.988, 3.467, 6.984], [7.97, 2.49, 11.836], [8.391, 3.281, 15.246], [10.188, 5.199, 8.389], [9.614, 4.097, 7.351], [0.096, 6.496, 13.716], [8.946, 6.193, 8.673], [3.477, 3.138, 6.314], [1.052, 9.68, 13.383], [4.702, 2.614, 8.396], [2.882, 6.564, 16.939], [6.602, 7.975, 13.834], [4.866, 3.784, 9.548], [4.295, 1.884, 7.012], [6.322, 2.767, 12.075], [2.595, 9.152, 5.966], [4.532, 5.652, 7.326], [8.241, 4.316, 5.018], [0.747, 9.041, 7.885], [3.445, 4.655, 9.845], [1.269, 10.433, 11.905], [7.796, 5.771, 10.971], [0.008, 1.076, 11.971], [8.18, 1.117, 5.98], [0.695, 7.567, 5.608], [9.844, 1.242, 7.989], [0.072, 10.287, 5.786], [0.232, 5.026, 5.137], [1.305, 9.512, 10.519], [2.716, 5.594, 5.551], [6.854, 4.629, 5.832], [5.634, 1.477, 6.199], [7.288, 1.22, 8.39], [1.288, 2.876, 17.934], [9.772, 1.103, 6.338], [9.603, 7.168, 14.922], [5.046, 8.304, 6.779], [3.22, 8.6, 8.509], [6.159, 4.22, 12.754], [7.372, 5.916, 9.427], [6.85, 6.189, 6.342], [1.718, 8.561, 9.198], [0.929, 5.877, 7.566], [10.278, 2.436, 5.539], [8.854, 0.978, 11.864], [7.044, 1.832, 6.894], [6.96, 8.454, 20.056], [3.017, 3.055, 21.969], [5.5, 1.645, 18.757], [1.769, 6.547, 23.556], [5.872, 4.801, 23.98], [6.358, 3.522, 19.318], [2.937, 10.126, 19.683], [0.622, 4.798, 23.982], [1.769, 3.049, 23.556], [4.097, 1.403, 20.324], [8.267, 3.048, 21.97], [9.474, 1.284, 20.192], [3.058, 6.935, 13.836], [9.68, 8.297, 22.452], [7.019, 3.049, 23.556], [9.028, 2.798, 18.093], [2.615, 3.082, 19.749], [0.624, 8.298, 23.976], [4.431, 8.301, 22.451], [5.546, 10.051, 22.166], [4.173, 0.058, 18.164], [2.565, 3.156, 16.123], [5.742, 8.158, 17.773], [0.624, 1.299, 23.979], [8.266, 6.552, 21.969], [6.692, 0.416, 15.271], [5.369, 7.842, 14.977], [2.643, 6.322, 19.92], [3.065, 4.802, 23.928], [8.289, 6.677, 19.898], [0.295, 6.546, 22.166], [6.992, 0.352, 17.969], [9.416, 6.713, 18.267], [1.78, 8.328, 19.544], [8.073, 10.154, 19.824], [9.445, 9.909, 18.342], [0.297, 3.049, 22.165], [3.015, 10.048, 21.968], [1.628, 1.107, 19.684], [9.682, 4.797, 22.453], [1.412, 4.779, 19.722], [6.879, 1.247, 20.264], [0.069, 1.189, 18.174], [6.091, 2.613, 16.99], [8.316, 1.303, 23.927], [1.768, 10.048, 23.553], [1.592, 9.758, 15.352], [3.808, 3.086, 18.087], [4.365, 8.18, 20.217], [9.682, 1.3, 22.452], [5.873, 1.299, 23.981], [7.017, 6.55, 23.555], [8.124, 2.955, 19.928], [3.066, 8.299, 23.926], [0.196, 8.318, 18.212], [3.065, 1.301, 23.921], [9.522, 8.305, 20.308], [8.313, 4.8, 23.924], [4.431, 4.8, 22.452], [9.067, 4.793, 20.229], [8.316, 8.3, 23.928], [8.265, 10.051, 21.97], [7.735, 1.611, 16.414], [5.545, 3.05, 22.167], [3.016, 6.55, 21.969], [5.874, 8.302, 23.978], [6.427, 9.389, 13.152], [0.293, 10.048, 22.166], [3.922, 4.764, 20.338], [4.433, 1.299, 22.45], [7.019, 10.05, 23.557], [5.545, 6.551, 22.164], [6.364, 6.223, 19.295], [1.397, 6.449, 17.598], [5.293, 9.631, 16.419], [0.847, 3.919, 15.584], [5.447, 4.736, 17.741], [4.686, 5.345, 14.076], [1.777, 6.444, 13.118], [7.124, 5.552, 12.37], [6.466, 5.133, 15.652], [9.792, 1.16, 16.203], [8.16, 7.827, 14.487], [6.927, 0.265, 13.67], [1.892, 1.347, 15.192], [8.286, 5.311, 13.538], [9.796, 5.235, 13.058], [3.754, 8.054, 14.695], [3.84, 1.19, 13.588], [5.928, 1.495, 12.986], [3.763, 3.216, 14.517], [10.409, 4.699, 17.641], [8.483, 0.542, 13.346], [10.076, 3.848, 12.498], [0.004, 8.202, 15.855], [1.308, 10.04, 17.432], [10.332, 2.357, 14.297], [9.222, 3.469, 11.228], [3.551, 9.778, 14.764]]}, "structure_after_r2SCAN": {"cell_angstrom": [10.5, 10.5, 29.0], "elements": "Si O Si O Si O Si Si O O O Si O Si O O O Si O O O O Si O Si O O O O Si O O O O O O Si Si Si Si Si O O O O O Si O O O O O O O O O Si O O O Si Si O O O Si O Si O O Si Si O O Hf Hf O O Hf O Hf O O O O Hf Hf O Hf O Hf O O Hf O O O O O Hf O Hf O O O O Hf O O O O Hf O O Hf O O Hf Hf O O Hf O Hf Hf O Hf O O O Hf O O O Hf O O O O O O Hf Hf O O O Ho O Ho Ho Be Be O O O Be O O Be Be Ho O O Ho O O O O Ho Be O", "tags": "010100001111110111111101100110010010111010000111100000100001010011010010121221122121122112221112211121211111221211112211122212121221221222121222111111111111111111111111111", "positions_angstrom": [[3.743, 9.258, 7.116], [6.221, 4.666, 9.242], [0.996, 9.025, 6.274], [2.008, 5.456, 11.852], [5.669, 6.847, 7.282], [3.729, 0.395, 7.329], [1.188, 6.043, 5.955], [9.689, 3.949, 5.723], [9.073, 5.766, 15.577], [2.522, 0.875, 11.812], [3.74, 6.408, 17.929], [8.723, 1.516, 9.109], [1.774, 7.049, 9.812], [2.007, 5.462, 10.242], [6.398, 7.084, 8.707], [6.125, 6.658, 12.665], [3.358, 5.272, 15.798], [5.486, 7.663, 18.881], [0.606, 4.754, 9.693], [8.617, 0.386, 10.325], [2.9, 8.056, 15.928], [9.1, 2.95, 9.722], [3.985, 4.706, 6.076], [5.202, 2.865, 10.791], [7.872, 4.832, 14.824], [5.349, 4.508, 5.15], [6.988, 3.467, 6.984], [7.935, 2.508, 11.752], [8.317, 3.261, 14.956], [10.188, 5.199, 8.389], [9.614, 4.097, 7.351], [0.028, 6.542, 13.482], [8.946, 6.193, 8.673], [3.477, 3.138, 6.314], [0.987, 9.695, 13.226], [4.702, 2.614, 8.396], [2.798, 6.591, 16.594], [6.538, 7.961, 13.528], [4.844, 3.811, 9.491], [4.295, 1.884, 7.012], [6.29, 2.764, 11.975], [2.595, 9.152, 5.966], [4.532, 5.652, 7.326], [8.241, 4.316, 5.018], [0.747, 9.041, 7.885], [3.433, 4.678, 9.762], [1.211, 10.476, 11.774], [7.855, 5.63, 10.883], [-0.035, 1.137, 11.908], [8.18, 1.117, 5.98], [0.695, 7.567, 5.608], [9.844, 1.242, 7.989], [0.072, 10.287, 5.786], [0.232, 5.026, 5.137], [1.243, 9.514, 10.447], [2.716, 5.594, 5.551], [6.854, 4.629, 5.832], [5.634, 1.477, 6.199], [7.288, 1.22, 8.39], [1.176, 2.83, 17.598], [9.772, 1.103, 6.338], [9.511, 7.169, 14.685], [5.046, 8.304, 6.779], [3.22, 8.6, 8.509], [6.138, 4.196, 12.688], [7.378, 5.891, 9.363], [6.85, 6.189, 6.342], [1.711, 8.548, 9.172], [0.929, 5.877, 7.566], [10.278, 2.436, 5.539], [8.815, 1.006, 11.78], [7.044, 1.832, 6.894], [6.772, 8.398, 19.64], [2.797, 3.011, 21.542], [5.348, 1.611, 18.348], [1.549, 6.503, 23.128], [5.652, 4.757, 23.552], [6.191, 3.493, 18.917], [2.695, 10.093, 19.172], [0.402, 4.754, 23.555], [1.549, 3.005, 23.128], [3.91, 1.377, 19.882], [8.047, 3.004, 21.543], [9.275, 1.236, 19.796], [2.966, 7.033, 13.572], [9.46, 8.253, 22.024], [6.799, 3.006, 23.129], [8.916, 2.78, 17.721], [2.463, 3.042, 19.357], [0.404, 8.254, 23.549], [4.211, 8.257, 22.024], [5.326, 10.007, 21.739], [4.02, 0.048, 17.725], [2.506, 3.169, 15.812], [5.642, 8.053, 17.37], [0.404, 1.256, 23.551], [8.046, 6.508, 21.542], [6.555, 0.314, 14.969], [5.279, 7.857, 14.637], [2.447, 6.28, 19.5], [2.845, 4.759, 23.5], [8.095, 6.627, 19.487], [0.075, 6.502, 21.739], [6.842, 0.285, 17.585], [9.308, 6.635, 17.93], [1.587, 8.255, 19.225], [7.874, 10.102, 19.393], [9.302, 9.885, 17.95], [0.077, 3.006, 21.738], [2.795, 10.005, 21.541], [1.439, 1.108, 19.385], [9.462, 4.753, 22.025], [1.219, 4.732, 19.324], [6.696, 1.211, 19.856], [-0.078, 1.182, 17.868], [6.012, 2.565, 16.603], [8.096, 1.259, 23.5], [1.548, 10.004, 23.126], [1.567, 9.777, 15.139], [3.688, 3.082, 17.672], [4.186, 8.15, 19.797], [9.462, 1.256, 22.025], [5.653, 1.255, 23.554], [6.797, 6.506, 23.127], [7.946, 2.924, 19.511], [2.846, 8.256, 23.499], [0.009, 8.271, 17.894], [2.845, 1.257, 23.494], [9.312, 8.276, 19.891], [8.093, 4.757, 23.497], [4.211, 4.757, 22.025], [8.881, 4.748, 19.836], [8.097, 8.256, 23.5], [8.045, 10.007, 21.543], [7.636, 1.547, 16.023], [5.325, 3.006, 21.74], [2.796, 6.506, 21.542], [5.654, 8.258, 23.551], [6.434, 9.348, 12.787], [0.073, 10.004, 21.739], [3.73, 4.714, 19.927], [4.213, 1.256, 22.023], [6.799, 10.006, 23.13], [5.325, 6.508, 21.737], [6.183, 6.145, 18.933], [1.324, 6.415, 17.262], [5.198, 9.587, 16.106], [0.769, 3.934, 15.309], [5.314, 4.71, 17.356], [4.562, 5.396, 13.776], [1.69, 6.469, 12.944], [7.082, 5.499, 12.224], [6.393, 5.143, 15.4], [9.737, 1.124, 15.886], [8.071, 7.823, 14.249], [6.847, 0.199, 13.404], [1.881, 1.36, 14.966], [8.239, 5.346, 13.336], [9.736, 5.277, 12.845], [3.696, 8.131, 14.362], [3.803, 1.23, 13.36], [5.889, 1.445, 12.798], [3.705, 3.253, 14.22], [10.324, 4.66, 17.324], [8.419, 0.546, 13.242], [10.041, 3.882, 12.353], [-0.1, 8.199, 15.637], [1.28, 10.025, 17.274], [10.298, 2.389, 14.056], [9.141, 3.551, 11.113], [3.502, 9.812, 14.464]]}, "notes_on_the_results": {"known_limit": "Where our DFT code holds a lanthanide's 4f shell in the core, it uses pslibrary's PAW files with an added f projector. That projector was set by agreement with VASP, so a repeat in VASP isn't wholly independent. "}, "run_times": ["melt and quench of 2 cells with the learned potential PET-MAD, 64 runs (171 atoms): 2,297 to 5,352 s each on 4 vCPUs (AMD EPYC, Intel Xeon).", "r²SCAN relaxation in our DFT code, 128 runs (171 atoms): 134 to 730 s each on 16 vCPUs (AMD EPYC, Intel Xeon).", "HSE06 single point in our DFT code, 4 runs (171 atoms): 404 to 484 s each on 16 vCPUs (AMD EPYC)."]}